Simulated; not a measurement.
{"what": "the O 1s XPS line at a defect", "defect": "interstitial H", "place": "2.0 Å from the electrode's outer plane at interface 1", "stack": "amorphous ZrO₂ between TiN(001) electrodes with 5.2 more O per nm²", "model": "The clean cell has 298 atoms and an area of 116 Å², with sides of 10.8 and 10.8 Å. It repeats the electrode and the oxide with no vacuum, so it's a shorted capacitor with two interfaces, whose outer planes of metal are 19.7 Å apart. The electrode is 5 atomic planes of rock-salt TiN(001). It has r²SCAN's lattice. The oxide has 6 O atoms beyond its formula for each interface. So thin a glass lies partly in layers along the electrodes. The learned potential PET-MAD melted the oxide and cooled it over 19 ps to its bulk's density, with springs that kept the electrode whole and the layers from mixing. r²SCAN took the lowest of 3 such stacks, tried 28 local disturbances on it (none of the last round lowered it by over 0.06 eV), and relaxed its atoms and period. It is one model, and a real interface has many structures. A barrier comes from a straight line through the oxide's inner potentials, extended towards the metal, though in a glass they can bend. ", "method": "XPS binding energies by ΔSCF in VASP 6.6.1, with plane waves to 420 eV and PAW potentials, in the meta-GGA r²SCAN, the meta-GGA LAK and the GGA PBEsol, each self-consistent. A binding energy is the total energy with one core electron taken from one atom, less the ground state's, with the atoms held. The valence electrons relax about the hole. The hole is spherical and has no spin, and the other core electrons are frozen, so there are no multiplets, spin–orbit splittings, satellites or widths. The structures were relaxed beforehand in our DFT code's r²SCAN. The runs have the one k-point (¼, ¼, 0), 0.2 eV of Gaussian smearing and no spin. The electron goes to the Fermi level, so the cell stays neutral. The hole's periodic images are removed by this study's own model of a Gaussian charge between grounded plates, with the oxide's calculated optical permittivity. The metal's electrons screen the hole, partly on its own atom, whose gain is counted in the bands within about 1 eV of the Fermi level. Holes are made only in the metal and within about 5.5 Å of it, since in so small a cell a further one and its images can pull the oxide's conduction band down to the Fermi level. The defect has the lowest form that a search found near its site, from starts that were built by rule or proposed by learned potentials. It's named as it was built, and its bonds show what it became. Only a few of the added and near atoms have a hole. Most near ones were picked for a bond to an added atom or for the largest change of their potential in our DFT code, so they aren't typical. The Fermi level sets its charge. Its own images are removed by that model too, with the static permittivity and a charge that is fitted to the far atoms' levels. The PAW files are H, N, O, Ti_sv and Zr_sv. Where mixing didn't settle, a run went on by direct minimisation, and any error from FEXCP is that first try's.", "known_errors": "Against measurements, this study's HSE06 values (r²SCAN's at metals) were off on average by 0.32 eV (28.4%) in 55 shifts of atoms at interfaces or defects (with the right sign in 50 of the 51 of 0.3 eV or more), 0.33 eV (12.1%) in 16 shifts between layers (with the right sign in 16 of the 16 of 0.3 eV or more) and 0.42 eV (42% of a typical shift of 1 eV) in 38 lines counted from another element's or from a metal's Fermi level. Our marks are 25% with nine right signs in ten for each of the first two groups, and 0.5 eV for the third. By those, the first misses. Without GeO₂'s values, whose miss led us to change Ge's PAW file, the first group was 0.29 eV (26.6%) off, and the first misses. 49 more measured values have no calculated one. A measured peak's assignment to a bonding is itself often inferred, and some were measured on another shell, as Ga's and Ge's 3d. Of the shifts in the first two groups, O's 12 were 0.50 eV (32.1%) off. As a test of the frozen core, HSE06's shifts between gas molecules were set against all-electron ΔSCF in PySCF: O 1s was, on average over 15 shifts, 0.02 eV (1%) off. The oxide's binding energies include this model's interface dipole, and are probably too high: against 18 measurements, such stacks' barriers for electrons in our DFT code's HSE06 were 0.8 eV off on average (25%) with oxidised interfaces and 1.3 eV (42%) with stoichiometric ones, mostly too low. In r²SCAN, in two stacks on Ru, a 4 × 4 mesh of k-points lowered the metal's line by 0.12 to 0.13 eV, which can be most of a metal atom's shift, and six of the oxide's by up to 0.06 eV (6% of a shift of 1 eV). In four stacks, twice the area moved eight of the oxide's lines by −0.07 to +0.12 eV. It raised most those whose hole draws part of an electron into the oxide, as happens where the barrier is low. ", "conventions": "A shift is positive where the binding energy is higher, and counts from a layer's mean line in the clean stack: O 1s from that of the amorphous ZrO₂. A mean line is that of the layer's regular inner atoms, with their mean initial state and the mean screening of up to three of them. In the oxide they are those 3 to 5.5 Å from the metal, which screens them more than it would a thick film, and so unevenly that this zero is uncertain by a few tenths of an eV. A shift's initial-state part is that of the core's Kohn–Sham level in the ground state, and its final-state part is the rest, which comes from how the hole is screened. Each binding energy is calculated as a difference from the same line in a gas, and put on an absolute scale by the measured O 1s at 539.9 eV in H₂O (as given in Huang, J. Chem. Theory Comput., 20, 7990, 2024). A shift uses no measured value. Bader charges are our DFT code's, in r²SCAN, without the hole. Atoms keep their numbers in the clean stack. A depth counts from the plane that divides two layers, which an interface's own atoms can lie on either side of. Added atoms follow the last. A change is an atom's binding energy with the defect, less its own in the clean stack. Places in Å count from the defect's centre, with z across the layers.", "mean_lines_of_the_clean_stack": [{"line": "O 1s", "layer": "amorphous ZrO₂", "inner_atoms": 32, "of_which_a_hole_counts_in_the_mean": 3, "shift_eV": "the zero", "O 1s binding energy from the Fermi level, eV": {"r²SCAN": 530.0, "LAK": 529.97, "PBEsol": 530.13}, "standard_deviation_of_their_initial_state_shifts_in_PBEsol_eV": 0.21, "part of the line that is screening by the other layers, in the continuum model, eV": -0.31}], "the_same_atoms_in_the_clean_stack": [{"atom": "O289", "place": "2.0 Å into the amorphous ZrO₂ from the electrode's outer plane at interface 1", "bonds_angstrom": {"Ti116": 1.828, "Zr258": 2.236, "Zr275": 2.41}, "bond_angles_degrees": [107, 113, 139], "bader_charge": -1.23, "O 1s shift, eV": {"r²SCAN": -0.09, "LAK": -0.05, "PBEsol": -0.11}, "parts_of_PBEsol's_shift_eV": {"initial_state": 0.39, "final_state": -0.5}, "O 1s binding energy from the Fermi level, eV": {"r²SCAN": 529.91, "LAK": 529.92, "PBEsol": 530.01}, "its_gain_of_electrons_with_the_hole_in_r²SCAN": 0.0}], "with_the_defect": [{"place": "2.0 Å into the amorphous ZrO₂ from the electrode's outer plane at interface 1", "new_bonds_angstrom": {"O289–H299": 0.98}, "atoms_with_a_hole": [{"atom": "O289", "which": "bonded to the added H", "place": "2.0 Å into the amorphous ZrO₂ from the electrode's outer plane at interface 1", "bonds_angstrom": {"H299": 0.978, "Ti116": 2.179, "Zr258": 2.32, "Zr275": 2.495}, "bader_charge": -1.31, "O 1s shift, eV": {"r²SCAN": 1.78, "LAK": 1.96, "PBEsol": 1.56}, "parts_of_PBEsol's_shift_eV": {"initial_state": 1.08, "final_state": 0.48}, "O 1s binding energy from the Fermi level, eV": {"r²SCAN": 531.78, "LAK": 531.93, "PBEsol": 531.69}, "its_gain_of_electrons_with_the_hole_in_r²SCAN": 0.0, "change_eV": {"r²SCAN": 1.87, "LAK": 2.02, "PBEsol": 1.67}, "parts_of_PBEsol's_change_eV": {"initial_state": 0.69, "final_state": 0.98}}], "near_atoms_angstrom": {"H299": [0.0, 0.0, 0.0], "O289": [0.33, -0.92, 0.07], "O205": [-2.0, 0.28, -0.11], "O166": [-0.32, 2.25, 0.06], "N106": [-0.04, 0.97, -2.18], "Ti116": [0.38, -1.12, -2.1], "O291": [2.1, 1.28, -0.05], "Zr275": [-1.83, -1.63, 1.08], "Zr258": [2.56, -0.7, 0.69], "Zr148": [0.99, 2.16, 1.65], "Ti117": [-2.1, 0.51, -1.99], "O151": [-0.92, 1.67, 2.44], "Ti126": [2.01, 1.44, -1.89], "N112": [-1.71, -1.52, -2.15], "O223": [2.04, 0.48, 2.37], "N122": [2.44, -0.67, -2.05], "Zr150": [-2.35, 2.07, 0.93]}, "PBEsol's initial-state changes of the near atoms' lines, with no hole, eV": {"O289 1s": 0.69, "O205 1s": 0.05, "O166 1s": 0.09, "N106 1s": 0.08, "Ti116 2p": -0.05, "O291 1s": 0.03, "Zr275 3d": -0.06, "Zr258 3d": 0.02, "Zr148 3d": 0.04, "Ti117 2p": 0.04, "O151 1s": 0.03, "Ti126 2p": 0.03, "N112 1s": 0.04, "O223 1s": 0.02, "N122 1s": 0.04, "Zr150 3d": 0.05}}], "median minutes for one hole on 32 CPUs, with each functional starting from the last one's orbitals": {"PBEsol": 12.0, "r²SCAN": 6.7, "LAK": 6.1}, "run_times": ["single points of the ground state in VASP, in PBEsol, then r²SCAN, then LAK, 2 runs (298 to 299 atoms): 1,364 to 2,217 s each on 32 vCPUs (AMD EPYC).", "single points with a core hole in VASP, in PBEsol, then r²SCAN, then LAK, 5 runs (298 to 299 atoms): 994 to 1,802 s each on 32 vCPUs (AMD EPYC, Intel Xeon)."]}